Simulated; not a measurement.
{"formula": "CaSc2Ga6", "space_group": "P6/mmm", "property": "orbital make-up of the electronic states", "method": {"name": "r²SCAN, with Löwdin's projections of the states", "program": "our DFT code", "known_error": "In our tests on 61 crystals, our DFT code and VASP agreed within 0.05 eV on a centre and 1 point on a share nine times in ten, but another choice of orbitals often changes a share by 10 to 60% of itself, and typically moves a centre by 0.1 eV, or by 0.3 for an early metal's d and 0.7 for a metal's p."}, "notes": ["Our DFT code projects the states on free atoms' orbitals, made orthogonal by Löwdin's method, and our own script averages over energy, so counts and shares are approximate.", "A shell's centre is the mean energy of the middle 80% of its filled states, over all its element's atoms, and its marks are the means around their 10% and 90% points. Its count includes its share of the bonds, so a formally empty shell has one too.", "Energies are from the Fermi level, and states are counted down to −17 eV. A shell may have gaps between its marks, so its centre is a mean and needn't be a level. Weight in a distant band can pull a mark far out, and the centre too.", "Densities of states are of both spins, and are converged to about 5%, except beside narrow peaks and in dips. Those at the Fermi level are averaged over about 0.1 eV, so beside a steep edge they take in its tail.", "The rest of the states lies in shells that aren't named, such as most elements' outer s, or in no orbital, as between the atoms. Most metals' empty p shells aren't projected on, so their neighbours' counts and shares take in part of that weight.", "The empty d shell of Ca is projected on for the shares, and not for the counts.", "The d shells of Ca and Sc are wide enough to take in part of the neighbours' states, so their weight in the filled states and at the Fermi level can be too high."], "values": {"filled_shells": {"Sc 3d": {"electrons_per_atom": 1.9, "centre_eV": -1.77, "lower_mark_eV": -6.2, "upper_mark_eV": -0.2}, "Ga 4s": {"electrons_per_atom": 1.0, "centre_eV": -7.33, "lower_mark_eV": -9.8, "upper_mark_eV": -3.3}, "Ga 4p": {"electrons_per_atom": 2.4, "centre_eV": -3.33, "lower_mark_eV": -7.8, "upper_mark_eV": -0.8}}, "states_at_the_fermi_level_per_eV_per_atom": 0.4, "mean_states_per_eV_per_atom_in_ranges_from_the_fermi_level": {"−1.5 to 0 eV": 0.39, "−0.3 to 0 eV": 0.43, "0 to 0.3 eV": 0.39, "0 to 1.5 eV": 0.45}, "shares_at_the_fermi_level_percent": {"Sc 3d": 44, "Ga 4p": 36, "Ca 3d": 12, "Ga 4s": 4, "the rest": 4}, "states_at_the_fermi_level_per_eV_per_atom_of_its_element": {"Ca 3d": 0.42, "Sc 3d": 0.8, "Ga 4s": 0.025, "Ga 4p": 0.22}}, "structure": {"cell": {"a": 7.426, "c": 3.522}, "sites": [["Ca", "1a", 0, 0, 0], ["Sc", "2c", "1/3", "2/3", 0], ["Ga", "6k", 0.3371, 0, 0.5]], "relaxed_in": "r²SCAN", "starting_structure": "a calculated one from the Alexandria database"}, "ground_state": {"method": "r²SCAN", "program": "our DFT code", "energy_above_hull_meV_per_atom": 59, "magnetic_order": "none"}, "notes_on_the_results": {"notes": ["Within 1.5 eV of the Fermi level the density of states, per eV and atom and averaged over about 0.1 eV, is highest (0.67) at the upper end of that range. Within 1.5 eV of the Fermi level it is lowest (0.32) at −1.20 eV."]}, "run_times": {"this_property": ["Our DFT code, r²SCAN single point with density of states, 2 runs (9 atoms, 360 k-points, 1,900-point k-mesh for the density of states): 11 to 13 s each on 16 vCPUs (AMD EPYC).", "Of these, the runs added for the analysis of the shells (methods run: r²SCAN) used 2.9 vCPU-minutes.", "Of these, the runs added for the analysis of the Fermi level (methods run: r²SCAN) used 3.5 vCPU-minutes.", "A calculation may also rest on runs that weren't added for it."]}}